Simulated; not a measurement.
{"formula": "Nb6C5", "space_group": "C2/m", "property": "optical response and colour of a metal", "method": {"name": "r²SCAN", "program": "dft", "known_error": "In our tests on 21 metals, its reflectance near 633 nm missed the measured one by 4 percentage points in the median, but by 19 to 28 in copper, TiN and AuAl₂, and in an earlier test by 38 in VN."}, "notes": ["The spectrum is that of independent particles, without local fields or spin–orbit coupling. The free electrons' damping isn't calculated, but taken as 0.1 eV. The transitions between bands are smeared by 0.1 eV, and their lifetimes, which would smooth peaks and dips, are left out.", "A reflectance is a flat surface's at normal incidence, and the colour is that of its mirror reflection in daylight. They and ε are means over polarisations. The film is free-standing and has that mean ε, and the sunlight is AM1.5G. The sphere is far smaller than the wavelength, and a value for a range is a mean over photon energy.", "The lowest plasmon is taken as the first energy at which ε₁ rises through zero with an ε₂ under 2, or under 5 if that zero is sharp. The strongest peak of energy loss can lie far higher. Over 8 eV ε₁ often grazes zero, so the plasmon can be many eV wide, and another zero could have counted. Its energy hasn't been tested against measurement."], "caution": "The crystal's structure or ground state is in some doubt; see the notes after the results.", "structure": {"cell": {"a": 5.489, "b": 9.495, "c": 5.479, "beta": 109.68}, "sites": [["Nb", "4i", 0.2358, 0, 0.7644], ["Nb", "8j", 0.2404, 0.1765, 0.2466], ["C", "2a", 0, 0, 0], ["C", "4g", 0, 0.3332, 0], ["C", "4h", 0, 0.1647, 0.5]], "relaxed_in": "r²SCAN", "starting_structure": "a measured one from the Crystallography Open Database"}, "values": {"unscreened_plasma_energy_of_free_electrons_eV": 3.74, "least_unscreened_plasma_energy_over_polarisations_eV": 3.37, "polarisation_of_plasmon_and_onset": "in the direction in which the crystal conducts best", "lowest_plasmon_eV": 23.03, "interband_onset_eV": null, "reflectance_percent": {"450 nm": 51, "550 nm": 58, "633 nm": 60, "650 nm": 60}, "permittivity_at_633_nm": {"ε1": -2.6, "ε2": 27}, "interband_ε2": {"0.5 eV": 71, "0.75 eV": 48, "1 eV": 40, "1.25 eV": 40, "1.5 eV": 35, "2 eV": 26, "3 eV": 14, "5 eV": 11}, "plasmonic_quality_−ε1/ε2_at_633_nm": 0.1, "colour_CIELAB": {"L*": 81, "a*": 0, "b*": 6, "C*": 6}, "sunlight_absorbed_by_an_opaque_piece_percent": 40, "daylight_through_a_10_nm_film_percent": 20, "width_of_hyperbolic_range_eV": 0.0, "absorption_of_a_small_sphere_in_water_um2_per_um3": {"400 to 700 nm": 14, "700 to 1350 nm": 3.9}, "mean_interband_ε2_from_800_to_2500_nm": 44}, "ground_state": {"method": "r²SCAN", "program": "dft", "energy_above_hull_meV_per_atom": 0, "magnetic_order": "none"}, "notes_on_the_results": {"notes": ["The free electrons' plasma energy is 3.74 eV (4.1 at 14° from a, 3.8 along b and 3.4 at 34° from c). The plasmon is given for light polarised in the direction in which the crystal conducts best. That polarisation's ε₁ first rises through zero at 0.99 eV, but with an ε₂ of 35 that is too damped to count as a plasmon. The lowest zero that is sharp, or has little loss, is the plasmon at 23.03 eV.", "For light polarised in the direction in which the crystal conducts best, the ε₂ of the transitions between bands is already over 1 at 0.3 eV, the lowest energy that is looked at, so no onset is given. A clear window, in which it stays under 1 just above the plasmon, is looked for only where the plasmon lies under 5 eV.", "At 633 nm, by axis, ε is −6.0 + 28i at 49° from c, −3.2 + 24i along b and 1.3 + 28i at 29° from a. Depending on the polarisation, the reflectance runs from 59 to 62%, a contrast of 3 points.", "The absorption of a small sphere of it in water has no strong, clear peak between 0.5 and 5 eV, but rises to 41 μm² per μm³ by 5 eV. The sphere's plasmon needs ε₁ near −3.5 and a small ε₂.", "From 2.46 eV to 3.53 eV, ε₁ is negative for one polarisation and positive for another, and that is the widest of several such stretches. But to count as hyperbolic it has to be larger in size than ε₂ in both, and no such range is 0.05 eV wide. Within that stretch it comes nearest at 2.80 eV, where ε is −4.3 + 15i nearly perpendicular to the ab plane and 2.6 + 16i along b.", "The remaining notes are on the crystal's structure and ground state.", "Learned potentials relaxed some other structures of this formula and put them higher, and DFT didn't calculate them, so one may still be lower."]}, "run_times": {"this_property": ["r²SCAN single point with independent-particle optics (11 atoms, 8×8×8 k-mesh, 74 empty bands): 7.1 min on 16 vCPUs (AMD EPYC)."]}}